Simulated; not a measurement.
{"formula": "Rb3DySc2Se6", "space_group": "C2/m", "property": "relaxed structure and formation energy", "method": {"name": "r²SCAN+rVV10", "program": "our DFT code"}, "notes": ["A learned potential took the relaxation's first steps, and DFT finished it. No distortion of lower symmetry was looked for, except any that an order of spins or orbitals brings, so the crystal may be unstable against one.", "The hull is built from a list of measured and predicted phases of these elements, in the same method. Most of those were relaxed by a learned potential and then loosely by DFT, which in a few left the potential's cell as it was.", "A label such as Rb1 counts that element's sites, in the structure's order.", "The formation energy is relative to bcc Rb, hcp Dy (taken without spin, though weak 5d moments would lower that metal by about 20 meV per atom in r²SCAN with 4f frozen), hcp Sc (ferromagnetic in r²SCAN+rVV10, unlike the real metal; the moments lower that metal by about 40 meV per Sc atom) and trigonal Se.", "Our list of phases has no other structure of this formula, so none was compared.", "Dy is calculated as trivalent, with its 4f electrons held in the core, so their moment and levels are left out. Its PAW file is pslibrary's, regenerated with an added f projector that was set by agreement with VASP.", "Holding 4f in the core leaves false steps in formation energy from one lanthanide to the next. The energy above the hull mostly cancels these steps. A frozen 4f shell overstates the lanthanides' contraction. In our r²SCAN tests against measured cells, insulators' volumes were typically 2% too large with Pr or Nd and 1 to 2% too small with Dy to Tm, against 0.5% too large with Y, La or Lu.", "The gap in r²SCAN+rVV10 is typically 20 to 30% too narrow, by our tests."], "values": {"formation_energy_eV_per_atom": -1.919, "energy_above_hull_meV_per_atom": 6, "band_gap_eV": 1.86, "gap_is_direct": false, "least_direct_gap_eV": 2.44, "density_g_per_cm3": 4.84, "volume_Å3_per_atom": 28.07, "magnetic_order_without_4f_moments": "none", "dimensions_of_bonding": 3, "is_polar": false, "nearest_neighbours_Å": {"Sc–Se": 2.75, "Dy–Se": 2.85, "Rb–Se": 3.33}, "neighbours": {"Rb1": "6 Se (2 at 3.33 and 4 at 3.40 Å)", "Rb2": "6 Se (2 at 3.34, 2 at 3.39 and 2 at 3.41 Å)", "Dy": "6 Se at 2.85 Å [DySe₆ octahedron, angles 85 to 95°]", "Sc": "6 Se at 2.75 Å [ScSe₆ octahedron, angles 85 to 93°]", "Se1": "2 Sc at 2.75 Å, 1 Dy at 2.85 Å and 3 Rb (1 at 3.33 and 2 at 3.39 Å)", "Se2": "2 Sc at 2.75 Å, 1 Dy at 2.85 Å and 3 Rb (1 at 3.34, 1 at 3.40 and 1 at 3.41 Å)"}, "shortest_distances_of_other_pairs_Å": {"Rb–Rb": 3.98}, "lowest_mixture_of_other_formulas": [{"formula": "RbScSe2", "space_group": "R-3m", "share_of_atoms": 0.667, "formation_energy_eV_per_atom": -1.867, "structure_is_by_analogy": true}, {"formula": "RbDySe2", "space_group": "R-3m", "share_of_atoms": 0.333, "formation_energy_eV_per_atom": -2.041, "structure_is_by_analogy": true}], "energy_above_that_mixture_meV_per_atom": 6}, "structure": {"cell": {"a": 7.035, "b": 12.182, "c": 8.206, "beta": 106.63}, "sites": [["Rb", "2a", 0, 0, 0], ["Rb", "4g", 0, 0.3365, 0], ["Dy", "2d", 0, 0.5, 0.5], ["Sc", "4h", 0, 0.167, 0.5], ["Se", "4i", 0.2185, 0, 0.69], ["Se", "8j", 0.2362, 0.3276, 0.6914]], "relaxed_in": "r²SCAN+rVV10", "before_relaxation": {"source": "a calculated one from the Alexandria database", "space_group": "C2/m", "cell": {"a": 7.121, "b": 12.334, "c": 8.293, "beta": 106.66}, "sites": [["Rb", "2a", 0, 0, 0], ["Rb", "4g", 0, 0.3359, 0], ["Dy", "2d", 0, 0.5, 0.5], ["Sc", "4h", 0, 0.1669, 0.5], ["Se", "4i", 0.2178, 0, 0.6886], ["Se", "8j", 0.2358, 0.3275, 0.6895]]}}, "notes_on_the_results": {"notes": ["Through its 6 Se, Dy shares edges with 6 Sc. Through its 6 Se, Sc shares edges with 3 Dy and 3 Sc. That count leaves out Rb.", "No moments survive from a start with parallel spins.", "The band gap is indirect, from Γ to the zone-boundary point k = (0, 1, 0). The least direct gap lies at a point near k = (0, 0.89, 0). Here k is in the reciprocal axes of the conventional cell."], "on_the_method": {"known_error": "On compounds with a large volume per atom in our tests, it missed measured formation enthalpies by 0.06 eV per atom and volumes by 1.7% on average. Its competing phases and elements may have used any of our builds. Put on one zero, their energies agreed within 0.13 meV per atom in nine of ten, but about one magnetic run in fifty ended in another state."}}, "run_times": {"relaxation_and_ground_state": ["The learned potential PET-OMat, first guess at the structure, which DFT may not use (12 atoms): 11 s on 4 vCPUs (AMD EPYC).", "Our DFT code, r²SCAN+rVV10 single point (12 atoms, 30 k-points, spin-polarised): 13 s on 4 vCPUs (AMD EPYC).", "Our DFT code, r²SCAN+rVV10 single point (12 atoms, 108 k-points): 10 s on 16 vCPUs (Intel Xeon).", "Our DFT code, r²SCAN+rVV10 relaxation (12 atoms, 30 k-points, 5 steps): 9 s on 16 vCPUs (Intel Xeon).", "Our DFT code, r²SCAN+rVV10 single point with band energies, 3 runs (12 atoms, 30 k-points): from 12 s (bands at 61 k-points) to 39 s (bands at 77 k-points) on 16 vCPUs (Intel Xeon), summing to 83 s.", "Together these used 29 vCPU-minutes."]}}